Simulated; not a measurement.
{"material": "YRh on 6H-SiC(0001)", "family": "contacts to silicon carbide", "design": {"semiconductor": "6H-SiC", "face": "(0001)", "contact": "YRh"}, "name": "YRh on 6H-SiC(0001)", "semiconductor": "6H-SiC", "semiconductor_face": "(0001)", "contact": "YRh", "contact_structure": "relaxed from COD 2310893", "contact_space_group": "Pm-3m", "spin": "none, so any magnetic order is left out", "terminating_element": null, "segregated_element": null, "method": "Periodic cells of alternating semiconductor and contact, each with two interfaces and its own orientation of the contact, which takes the strain. The learned potential PET-MAD chose each cell's endings and arrangement. Our DFT code then relaxed all but the semiconductor's middle in r²SCAN (PAW, 480 eV). A barrier joins r²SCAN's Fermi level to the bulk's HSE06 band edges through the electrostatic potential in that middle, with spin–orbit coupling in the valence edge. It is the named face's, and the interface energy is the mean of that face's and the opposite one's. The interface energy is against the bulk semiconductor and the strained contact, whose strain energy is the learned potential's, at the chemical potentials given, which are in the middle of any range that is left free, and against the pure element for any added atoms. That with no reservoir has each cell at the potentials that favour it least, of those that the two crystals allow. A relaxation has settled once its forces are under 0.12 eV/Å and the next step promises under 0.03 eV, or once they are under 0.35 eV/Å and two steps have gained under 0.03 eV.", "check_against_measurements": {"summary": "This method failed its comparison with measurements on such contacts. Against 8 published barriers of cleanly laid or reacted contacts on bare 6H-SiC, it was 0.39 eV off (root mean square), and 0.18 eV too high on average. Seven more, on oxygen-covered 3C-SiC, were 0.71 eV too low. Over all 15, the difference between two contacts was 0.51 eV off, which is worse than the 0.41 eV of predicting none, and had the right sign in only 12 of 23 pairs that differ by 0.2 eV or more. Most compounds, and interface energies, are unchecked. The calculated gaps are 0.11 to 0.14 eV under the measured ones in Hara's thesis (Kyoto University). So these values are this method's, and aren't known to be a real contact's.", "properties": {}}, "notes": ["on this polar face the barrier is rough, as the potential's slope in the semiconductor's middle is followed in a straight line to the face", "every interface is clean and at 0 K; the search lets the outer 3 to 4 Å of each crystal mix, which for a reactive metal can take up most or all of the contact, as that may be only 11 Å thick", "the search is short and can miss the lowest arrangement, and the barriers have no image lowering or band bending", "the k-mesh is shifted to leave out the zone's centre, so states at a band's very edge aren't sampled; a negative barrier means that the Fermi level lies in the band, and its size is rough", "VASP supplied the band edges' small steps from the k-mesh to the true extrema, and the spin–orbit shift", "the search could add or remove outer atoms, so the element that meets the contact needn't be the one that usually ends this face"], "caution": "Some of these results are doubtful; see the notes after them.", "electron_barrier_eV": 0.98, "hole_barrier_eV": 1.93, "hse06_band_gap_eV": 2.91, "interface_energy_J_per_m2": 1.25, "interface_energy_with_no_reservoir_J_per_m2": 1.76, "values_are": "means over the cells", "cells_without_a_result": 0, "barrier_standard_error_eV": 0.16, "barrier_standard_error_is": "from the 0.27 eV by which such a contact's cells usually scatter", "chemical_potentials_against_the_elements_eV": {"Si": -0.36, "C": -0.36, "Y": -0.89, "Rh": -0.89}, "cells": [{"contact_face": "(111)", "contact_strains_percent": [-2.7, -2.7], "area_angstrom2": 57.4, "formula": "C56Rh20Si61Y17", "electron_barrier_eV": 0.82, "hole_barrier_eV": 2.09, "interface_energy_J_per_m2": 1.32, "rough_electron_barrier_at_the_opposite_face_eV": 2.01, "k_mesh": [4, 4, 1], "largest_force_eV_per_angstrom": 0.07, "relaxation_settled": true, "thickest_mixed_layer_angstrom": 0.0, "contact_atoms": 37, "contact_atoms_over_3.6_angstrom_from_the_semiconductors": 21, "structure_from_the_learned_potential": {"lattice_angstrom": [[-1.538, 7.993, 0.0], [-6.153, -5.329, 0.0], [-2.278, 1.189, 34.102]], "species": ["Rh", "Rh", "Rh", "Y", "Y", "Y", "Rh", "Rh", "Rh", "Rh", "Y", "Y", "Si", "Si", "Si", "Si", "Si", "C", "C", "C", "C", "C", "C", "C", "Si", "Si", "Si", "Si", "Si", "Si", "Si", "C", "C", "C", "C", "C", "C", "C", "Si", "Si", "Si", "Si", "Si", "Si", "Si", "C", "C", "C", "C", "C", "C", "C", "Si", "Si", "Si", "Si", "Si", "Si", "Si", "C", "C", "C", "C", "C", "C", "C", "Si", "Si", "Si", "Si", "Si", "Si", "Si", "C", "C", "C", "C", "C", "C", "C", "Si", "Si", "Si", "Si", "Si", "Si", "Si", "C", "C", "C", "C", "C", "C", "C", "Si", "Si", "Si", "Si", "Si", "Si", "Si", "C", "C", "C", "C", "C", "C", "C", "Si", "Si", "Si", "Si", "Si", "Si", "Si", "C", "C", "C", "C", "C", "C", "C", "Si", "Si", "Si", "Si", "Si", "Si", "Si", "Rh", "Rh", "Rh", "Rh", "Y", "Y", "Y", "Rh", "Rh", "Rh", "Y", "Y", "Y", "Rh", "Rh", "Rh", "Y", "Y", "Y", "Rh", "Rh", "Rh", "Y", "Y", "Y"], "cartesian_positions_angstrom": [[-5.435, -2.016, -13.808], [-2.36, 6.801, -13.587], [-3.857, 2.342, -13.589], [-4.533, 4.989, -12.676], [-1.145, 1.51, -12.62], [-5.961, 0.537, -12.473], [-1.983, 4.154, -11.834], [-3.364, -0.24, -11.787], [-6.35, 3.08, -11.172], [-5.398, -2.12, -11.018], [-2.856, 6.832, -10.345], [-3.335, 2.246, -10.278], [-5.152, 4.627, -9.857], [-0.968, 4.528, -9.787], [-6.345, -3.762, -9.719], [-4.592, -0.44, -9.676], [-6.123, 1.446, -9.58], [-4.666, 4.442, -7.973], [-1.494, 4.413, -7.921], [-1.536, -0.891, -7.884], [-3.093, 1.795, -7.857], [-6.166, -3.585, -7.844], [-4.586, -0.85, -7.818], [-6.168, 1.761, -7.758], [-3.08, 5.344, -7.332], [-3.027, 0.035, -7.262], [-1.571, 2.643, -7.262], [-4.636, -2.649, -7.256], [-4.607, 2.657, -7.242], [-0.042, -0.034, -7.219], [-6.142, -0.014, -7.168], [-4.615, -2.662, -5.357], [-6.158, -0.008, -5.303], [-3.072, 0.005, -5.339], [-4.621, 2.678, -5.342], [-0.006, -0.001, -5.326], [-1.534, 2.668, -5.351], [-3.079, 5.31, -5.393], [-6.156, -3.552, -4.724], [-1.548, 4.433, -4.721], [-4.603, -0.885, -4.718], [-6.157, 1.784, -4.715], [-1.544, -0.897, -4.735], [-3.075, 1.779, -4.73], [-4.614, 4.444, -4.729], [-6.153, -3.553, -2.831], [-1.538, 4.441, -2.831], [-4.615, -0.888, -2.831], [-6.153, 1.776, -2.831], [-1.538, -0.888, -2.831], [-3.077, 1.776, -2.831], [-4.615, 4.441, -2.831], [-1.538, 0.888, -2.204], [-3.077, 3.553, -2.204], [-6.153, -1.776, -2.204], [-1.538, 6.217, -2.204], [-3.077, -1.776, -2.204], [-4.615, 0.888, -2.204], [-6.153, 3.553, -2.204], [-1.538, 0.888, -0.317], [-3.077, 3.553, -0.317], [-6.153, -1.776, -0.317], [-1.538, 6.217, -0.317], [-3.077, -1.776, -0.317], [-4.615, 0.888, -0.317], [-6.153, 3.553, -0.317], [-4.615, -2.664, 0.314], [-6.153, 0.0, 0.314], [-3.077, 0.0, 0.314], [-4.615, 2.664, 0.314], [0.0, 0.0, 0.314], [-1.538, 2.664, 0.314], [-3.077, 5.329, 0.314], [-4.615, -2.664, 2.206], [-6.153, 0.0, 2.206], [-3.077, 0.0, 2.206], [-4.615, 2.664, 2.206], [0.0, 0.0, 2.206], [-1.538, 2.664, 2.206], [-3.077, 5.329, 2.206], [-1.538, 0.888, 2.831], [-3.077, 3.553, 2.831], [-6.153, -1.776, 2.831], [-1.538, 6.217, 2.831], [-3.077, -1.776, 2.831], [-4.615, 0.888, 2.831], [-6.153, 3.553, 2.831], [-1.537, 0.886, 4.723], [-3.073, 3.554, 4.727], [-6.156, -1.773, 4.727], [-1.539, 6.215, 4.727], [-3.08, -1.775, 4.723], [-4.613, 0.891, 4.723], [-6.153, 3.553, 4.726], [-6.156, -3.55, 5.342], [-1.539, 4.442, 5.358], [-4.618, -0.883, 5.344], [-6.153, 1.773, 5.343], [-1.541, -0.892, 5.344], [-3.072, 1.777, 5.343], [-4.612, 4.443, 5.342], [-4.621, -0.88, 7.241], [-3.068, 1.779, 7.241], [-6.158, -3.548, 7.239], [-4.61, 4.444, 7.239], [-6.154, 1.772, 7.24], [-1.542, -0.895, 7.241], [-1.539, 4.442, 7.271], [-1.543, 7.992, 7.835], [-4.615, -2.657, 7.836], [-4.611, 2.663, 7.836], [-3.077, 0.002, 7.856], [-3.075, 5.328, 7.893], [-1.537, 2.669, 7.893], [-6.157, 0.002, 7.893], [-4.614, 2.66, 9.722], [-1.547, 7.994, 9.722], [-4.613, -2.658, 9.723], [-3.079, 0.0, 9.735], [-1.53, 2.672, 9.836], [-3.078, 5.318, 9.836], [-6.166, 0.005, 9.836], [-6.126, -3.568, 10.352], [-6.155, 1.809, 10.354], [-4.642, 4.426, 10.354], [-3.078, 1.781, 10.404], [-1.535, -0.889, 10.406], [-4.62, -0.89, 10.408], [-1.54, 4.442, 10.572], [-3.077, -0.0, 12.029], [-7.649, 2.566, 12.091], [-4.546, 2.752, 12.086], [-4.722, -2.656, 12.088], [-5.888, 0.387, 13.045], [-1.344, 2.245, 13.036], [-3.546, 5.369, 13.045], [-6.152, 3.55, 14.241], [-3.089, -0.004, 14.567], [-1.544, 4.44, 14.766], [-2.007, 7.278, 15.239], [-3.756, 2.626, 15.245], [-5.018, -1.906, 15.243], [-5.654, 0.851, 16.315], [-1.064, 1.804, 16.341], [-4.069, 5.348, 16.317], [-3.084, 0.005, 17.388], [-6.156, 3.549, 17.37], [-1.541, 4.446, 17.416], [-2.053, 7.114, 18.435], [-3.58, 2.68, 18.416], [-5.157, -1.786, 18.395], [-5.619, 0.934, 19.387], [-1.015, 1.707, 19.403], [-4.143, 5.352, 19.369]]}, "structure_relaxed_in_r2scan": {"lattice_angstrom": [[-1.538, 7.993, 0.0], [-6.153, -5.329, 0.0], [-2.232, 1.177, 34.128]], "species": ["Rh", "Rh", "Rh", "Y", "Y", "Y", "Rh", "Rh", "Rh", "Rh", "Y", "Y", "Si", "Si", "Si", "Si", "Si", "C", "C", "C", "C", "C", "C", "C", "Si", "Si", "Si", "Si", "Si", "Si", "Si", "C", "C", "C", "C", "C", "C", "C", "Si", "Si", "Si", "Si", "Si", "Si", "Si", "C", "C", "C", "C", "C", "C", "C", "Si", "Si", "Si", "Si", "Si", "Si", "Si", "C", "C", "C", "C", "C", "C", "C", "Si", "Si", "Si", "Si", "Si", "Si", "Si", "C", "C", "C", "C", "C", "C", "C", "Si", "Si", "Si", "Si", "Si", "Si", "Si", "C", "C", "C", "C", "C", "C", "C", "Si", "Si", "Si", "Si", "Si", "Si", "Si", "C", "C", "C", "C", "C", "C", "C", "Si", "Si", "Si", "Si", "Si", "Si", "Si", "C", "C", "C", "C", "C", "C", "C", "Si", "Si", "Si", "Si", "Si", "Si", "Si", "Rh", "Rh", "Rh", "Rh", "Y", "Y", "Y", "Rh", "Rh", "Rh", "Y", "Y", "Y", "Rh", "Rh", "Rh", "Y", "Y", "Y", "Rh", "Rh", "Rh", "Y", "Y", "Y"], "cartesian_positions_angstrom": [[-5.45, -2.009, -13.832], [-2.396, 6.81, -13.644], [-3.876, 2.353, -13.633], [-4.542, 5.016, -12.675], [-1.162, 1.523, -12.622], [-5.98, 0.527, -12.486], [-2.014, 4.146, -11.815], [-3.362, -0.237, -11.769], [-6.308, 3.081, -11.163], [-5.391, -2.135, -11.013], [-2.834, 6.849, -10.32], [-3.345, 2.248, -10.238], [-5.144, 4.619, -9.832], [-0.954, 4.525, -9.786], [-6.348, -3.764, -9.712], [-4.603, -0.455, -9.668], [-6.103, 1.437, -9.581], [-4.665, 4.449, -7.97], [-1.49, 4.42, -7.929], [-1.533, -0.883, -7.886], [-3.092, 1.794, -7.853], [-6.163, -3.581, -7.846], [-4.586, -0.85, -7.818], [-6.165, 1.757, -7.761], [-3.076, 5.352, -7.334], [-3.029, 0.032, -7.254], [-1.567, 2.641, -7.262], [-4.634, -2.649, -7.249], [-4.606, 2.656, -7.24], [-0.036, -0.028, -7.219], [-6.139, -0.009, -7.163], [-4.612, -2.661, -5.352], [-6.156, -0.008, -5.301], [-3.07, 0.003, -5.336], [-4.619, 2.676, -5.339], [-0.003, -0.001, -5.325], [-1.532, 2.668, -5.349], [-3.076, 5.311, -5.391], [-6.154, -3.552, -4.725], [-1.548, 4.432, -4.723], [-4.602, -0.886, -4.717], [-6.156, 1.784, -4.716], [-1.542, -0.896, -4.734], [-3.073, 1.777, -4.73], [-4.611, 4.443, -4.731], [-6.153, -3.553, -2.831], [-1.538, 4.441, -2.831], [-4.615, -0.888, -2.831], [-6.153, 1.776, -2.831], [-1.538, -0.888, -2.831], [-3.077, 1.776, -2.831], [-4.615, 4.441, -2.831], [-1.538, 0.888, -2.204], [-3.077, 3.553, -2.204], [-6.153, -1.776, -2.204], [-1.538, 6.217, -2.204], [-3.077, -1.776, -2.204], [-4.615, 0.888, -2.204], [-6.153, 3.553, -2.204], [-1.538, 0.888, -0.317], [-3.077, 3.553, -0.317], [-6.153, -1.776, -0.317], [-1.538, 6.217, -0.317], [-3.077, -1.776, -0.317], [-4.615, 0.888, -0.317], [-6.153, 3.553, -0.317], [-4.615, -2.664, 0.314], [-6.153, 0.0, 0.314], [-3.077, 0.0, 0.314], [-4.615, 2.664, 0.314], [0.0, 0.0, 0.314], [-1.538, 2.664, 0.314], [-3.077, 5.329, 0.314], [-4.615, -2.664, 2.206], [-6.153, 0.0, 2.206], [-3.077, 0.0, 2.206], [-4.615, 2.664, 2.206], [0.0, 0.0, 2.206], [-1.538, 2.664, 2.206], [-3.077, 5.329, 2.206], [-1.538, 0.888, 2.831], [-3.077, 3.553, 2.831], [-6.153, -1.776, 2.831], [-1.538, 6.217, 2.831], [-3.077, -1.776, 2.831], [-4.615, 0.888, 2.831], [-6.153, 3.553, 2.831], [-1.539, 0.886, 4.723], [-3.073, 3.554, 4.727], [-6.156, -1.773, 4.727], [-1.539, 6.214, 4.728], [-3.08, -1.775, 4.723], [-4.613, 0.891, 4.723], [-6.154, 3.553, 4.727], [-6.158, -3.55, 5.343], [-1.539, 4.442, 5.362], [-4.619, -0.883, 5.344], [-6.153, 1.773, 5.344], [-1.541, -0.893, 5.345], [-3.072, 1.778, 5.346], [-4.611, 4.443, 5.343], [-4.62, -0.88, 7.237], [-3.07, 1.778, 7.24], [-6.16, -3.547, 7.236], [-4.609, 4.445, 7.237], [-6.154, 1.771, 7.238], [-1.543, -0.894, 7.238], [-1.539, 4.442, 7.273], [-1.544, 7.993, 7.836], [-4.616, -2.658, 7.833], [-4.611, 2.663, 7.837], [-3.078, 0.001, 7.858], [-3.076, 5.33, 7.902], [-1.539, 2.668, 7.902], [-6.155, -0.0, 7.902], [-4.616, 2.662, 9.717], [-1.546, 7.996, 9.71], [-4.616, -2.659, 9.708], [-3.081, 0.001, 9.725], [-1.536, 2.667, 9.825], [-3.083, 5.327, 9.826], [-6.16, 0.004, 9.825], [-6.128, -3.563, 10.351], [-6.162, 1.803, 10.35], [-4.646, 4.43, 10.348], [-3.086, 1.78, 10.4], [-1.534, -0.879, 10.407], [-4.618, -0.897, 10.406], [-1.544, 4.442, 10.582], [-3.083, 0.017, 12.022], [-7.633, 2.585, 12.097], [-4.599, 2.759, 12.09], [-4.72, -2.671, 12.107], [-5.95, 0.34, 12.987], [-1.348, 2.312, 12.98], [-3.502, 5.345, 12.994], [-6.154, 3.551, 14.316], [-3.091, -0.021, 14.54], [-1.553, 4.441, 14.777], [-2.026, 7.277, 15.214], [-3.754, 2.587, 15.201], [-5.013, -1.892, 15.224], [-5.655, 0.864, 16.355], [-1.032, 1.791, 16.382], [-4.079, 5.334, 16.334], [-3.071, 0.0, 17.397], [-6.14, 3.55, 17.374], [-1.546, 4.434, 17.408], [-2.04, 7.11, 18.417], [-3.566, 2.663, 18.41], [-5.136, -1.785, 18.377], [-5.619, 0.928, 19.392], [-0.989, 1.702, 19.436], [-4.121, 5.346, 19.38]]}}, {"contact_face": "(111)", "contact_strains_percent": [-4.5, -4.5], "area_angstrom2": 73.8, "formula": "C72Rh27Si83Y26", "electron_barrier_eV": 1.24, "hole_barrier_eV": 1.67, "interface_energy_J_per_m2": 1.21, "rough_electron_barrier_at_the_opposite_face_eV": 1.57, "k_mesh": [4, 4, 1], "largest_force_eV_per_angstrom": 0.09, "relaxation_settled": true, "thickest_mixed_layer_angstrom": 2.6, "contact_atoms": 53, "contact_atoms_over_3.6_angstrom_from_the_semiconductors": 29, "structure_from_the_learned_potential": {"lattice_angstrom": [[9.23, 0.0, 0.0], [-4.615, 7.993, 0.0], [3.346, -2.619, 37.255]], "species": ["Y", "Y", "Y", "Y", "Rh", "Rh", "Rh", "Rh", "Y", "Y", "Si", "Y", "Y", "Si", "Si", "Rh", "Rh", "Rh", "Rh", "Y", "Si", "Si", "Y", "Si", "Si", "Si", "Si", "C", "C", "C", "C", "C", "C", "C", "C", "C", "Si", "Si", "Si", "Si", "Si", "Si", "Si", "Si", "Si", "C", "C", "C", "C", "C", "C", "C", "C", "C", "Si", "Si", "Si", "Si", "Si", "Si", "Si", "Si", "Si", "C", "C", "C", "C", "C", "C", "C", "C", "C", "Si", "Si", "Si", "Si", "Si", "Si", "Si", "Si", "Si", "C", "C", "C", "C", "C", "C", "C", "C", "C", "Si", "Si", "Si", "Si", "Si", "Si", "Si", "Si", "Si", "C", "C", "C", "C", "C", "C", "C", "C", "C", "Si", "Si", "Si", "Si", "Si", "Si", "Si", "Si", "Si", "C", "C", "C", "C", "C", "C", "C", "C", "C", "Si", "Si", "Si", "Si", "Si", "Si", "Si", "Si", "Si", "C", "C", "C", "C", "C", "C", "C", "C", "C", "Si", "Si", "Si", "Si", "Si", "Si", "Si", "Si", "Si", "C", "C", "C", "C", "C", "C", "C", "C", "C", "Si", "Si", "Si", "Si", "Si", "Si", "Si", "Si", "Si", "Rh", "Rh", "Rh", "Rh", "Si", "Si", "Y", "Y", "Y", "Y", "Rh", "Rh", "Rh", "Y", "Y", "Y", "Y", "Rh", "Rh", "Rh", "Rh", "Y", "Y", "Y", "Y", "Rh", "Rh", "Rh", "Rh", "Y", "Y", "Y", "Y", "Rh", "Rh", "Rh", "Rh"], "cartesian_positions_angstrom": [[7.455, 0.573, -15.279], [0.294, 4.769, -15.364], [2.71, 0.797, -15.012], [4.812, 4.874, -15.131], [2.494, 3.566, -14.461], [6.965, 3.146, -14.155], [0.49, 7.46, -14.405], [-4.125, 7.397, -13.845], [-1.888, 5.917, -13.187], [0.35, 2.239, -13.02], [6.599, 1.191, -12.63], [2.072, 5.97, -12.537], [4.157, 2.914, -12.4], [6.843, 3.574, -11.664], [4.385, 0.011, -12.227], [5.146, 5.57, -11.327], [8.463, 0.156, -11.307], [2.257, 0.617, -11.306], [-0.057, 4.006, -11.12], [5.79, 0.893, -9.903], [0.129, 1.909, -9.915], [-3.61, 7.329, -9.859], [-1.167, 5.928, -9.757], [3.111, 6.542, -9.763], [1.769, 4.402, -9.691], [4.365, 4.193, -9.686], [2.907, 2.179, -9.716], [-3.1, 7.112, -7.997], [0.016, 1.806, -7.955], [3.081, 7.043, -7.881], [-1.521, 4.497, -7.847], [0.022, 7.134, -7.93], [4.614, 4.388, -7.833], [3.091, 1.816, -7.861], [1.543, 4.454, -7.804], [6.175, 1.765, -7.766], [-3.07, 5.311, -7.282], [-1.542, 2.72, -7.318], [3.095, 0.017, -7.32], [9.216, 0.017, -7.292], [1.537, 7.97, -7.186], [1.531, 2.674, -7.228], [4.656, 2.631, -7.183], [0.007, 5.354, -7.202], [3.088, 5.297, -7.17], [0.002, 0.007, -5.381], [7.718, 2.673, -5.366], [6.151, 5.347, -5.366], [-1.547, 7.994, -5.392], [1.535, 2.666, -5.344], [0.014, 5.347, -5.327], [1.551, 7.979, -5.316], [4.619, 2.659, -5.305], [3.083, 5.329, -5.304], [3.088, 7.109, -4.71], [6.181, 1.78, -4.727], [4.629, 4.443, -4.71], [-3.075, 7.113, -4.734], [-0.0, 1.782, -4.726], [-1.529, 4.447, -4.736], [-0.002, 7.114, -4.718], [3.073, 1.773, -4.72], [1.535, 4.442, -4.704], [3.077, 7.105, -2.831], [6.153, 1.776, -2.831], [4.615, 4.441, -2.831], [-3.077, 7.105, -2.831], [0.0, 1.776, -2.831], [-1.538, 4.441, -2.831], [0.0, 7.105, -2.831], [3.077, 1.776, -2.831], [1.538, 4.441, -2.831], [1.538, 6.217, -2.204], [4.615, 0.888, -2.204], [3.077, 3.553, -2.204], [4.615, 6.217, -2.204], [7.692, 0.888, -2.204], [6.153, 3.553, -2.204], [-1.538, 6.217, -2.204], [1.538, 0.888, -2.204], [0.0, 3.553, -2.204], [1.538, 6.217, -0.317], [4.615, 0.888, -0.317], [3.077, 3.553, -0.317], [4.615, 6.217, -0.317], [7.692, 0.888, -0.317], [6.153, 3.553, -0.317], [-1.538, 6.217, -0.317], [1.538, 0.888, -0.317], [0.0, 3.553, -0.317], [0.0, 0.0, 0.314], [7.692, 2.664, 0.314], [6.153, 5.329, 0.314], [-1.538, 7.993, 0.314], [1.538, 2.664, 0.314], [0.0, 5.329, 0.314], [1.538, 7.993, 0.314], [4.615, 2.664, 0.314], [3.077, 5.329, 0.314], [0.0, 0.0, 2.206], [7.692, 2.664, 2.206], [6.153, 5.329, 2.206], [-1.538, 7.993, 2.206], [1.538, 2.664, 2.206], [0.0, 5.329, 2.206], [1.538, 7.993, 2.206], [4.615, 2.664, 2.206], [3.077, 5.329, 2.206], [1.538, 6.217, 2.831], [4.615, 0.888, 2.831], [3.077, 3.553, 2.831], [4.615, 6.217, 2.831], [7.692, 0.888, 2.831], [6.153, 3.553, 2.831], [-1.538, 6.217, 2.831], [1.538, 0.888, 2.831], [0.0, 3.553, 2.831], [1.542, 6.221, 4.736], [4.614, 0.883, 4.718], [3.072, 3.555, 4.718], [4.611, 6.22, 4.719], [7.693, 0.879, 4.72], [6.153, 3.554, 4.721], [-1.537, 6.221, 4.725], [1.537, 0.886, 4.706], [0.007, 3.554, 4.725], [3.078, 7.104, 5.377], [6.156, 1.766, 5.335], [4.607, 4.447, 5.34], [-3.083, 7.111, 5.339], [0.002, 1.768, 5.334], [-1.53, 4.444, 5.345], [0.005, 7.103, 5.364], [3.071, 1.773, 5.324], [1.541, 4.449, 5.365], [3.062, 1.77, 7.194], [6.155, 1.763, 7.212], [4.603, 4.449, 7.216], [-3.084, 7.119, 7.218], [0.003, 1.766, 7.212], [-1.52, 4.452, 7.229], [1.543, 4.455, 7.285], [0.017, 7.102, 7.285], [3.072, 7.106, 7.304], [4.61, 2.661, 7.784], [-3.077, 5.333, 7.81], [-1.537, 2.664, 7.811], [-1.545, 7.993, 7.84], [1.53, 2.657, 7.841], [-4.61, 8.0, 7.9], [3.097, 5.327, 7.936], [-0.006, 5.326, 7.934], [6.16, 0.024, 7.94], [4.596, 2.657, 9.627], [-3.082, 5.329, 9.661], [7.688, 2.665, 9.662], [1.52, 2.654, 9.723], [-1.559, 7.987, 9.723], [-4.613, 7.995, 9.828], [3.125, 5.311, 9.908], [6.158, 0.055, 9.916], [-0.029, 5.313, 9.945], [3.079, 1.781, 10.284], [-3.07, 7.061, 10.403], [-0.036, 1.805, 10.404], [4.74, 4.344, 10.431], [6.13, 1.938, 10.431], [-1.674, 4.365, 10.445], [1.562, 4.396, 10.441], [-0.031, 7.15, 10.444], [3.096, 7.117, 10.553], [6.107, 3.528, 12.364], [3.793, 2.19, 12.449], [-0.616, 2.469, 12.614], [-2.786, 6.233, 12.617], [1.698, 3.17, 12.583], [-1.019, 7.88, 12.59], [-0.307, 5.15, 13.008], [3.598, 5.326, 13.065], [6.416, 0.449, 13.059], [1.094, 0.633, 13.702], [1.379, 3.506, 14.876], [-0.893, 7.432, 14.879], [3.634, 7.427, 15.025], [3.879, 2.236, 15.429], [-3.16, 5.844, 15.62], [-1.13, 2.332, 15.618], [1.373, 6.12, 15.81], [1.388, 0.804, 16.626], [-0.908, 4.802, 16.956], [5.969, 0.8, 16.806], [3.679, 4.774, 16.801], [5.949, 3.432, 17.913], [3.753, 7.505, 17.806], [1.417, 3.367, 17.821], [-0.99, 7.534, 17.828], [-0.945, 2.157, 18.894], [-3.217, 6.104, 18.853], [3.669, 2.13, 18.92], [1.37, 6.125, 18.844], [3.638, 4.876, 19.892], [6.031, 0.725, 19.9], [-0.837, 4.808, 19.926], [1.31, 0.769, 19.983], [5.942, 3.44, 20.81], [3.72, 7.474, 21.036], [1.352, 3.467, 21.048], [-0.913, 7.452, 20.964]]}, "structure_relaxed_in_r2scan": {"lattice_angstrom": [[9.23, 0.0, 0.0], [-4.615, 7.993, 0.0], [3.347, -2.584, 37.243]], "species": ["Y", "Y", "Y", "Y", "Rh", "Rh", "Rh", "Rh", "Y", "Y", "Si", "Y", "Y", "Si", "Si", "Rh", "Rh", "Rh", "Rh", "Y", "Si", "Si", "Y", "Si", "Si", "Si", "Si", "C", "C", "C", "C", "C", "C", "C", "C", "C", "Si", "Si", "Si", "Si", "Si", "Si", "Si", "Si", "Si", "C", "C", "C", "C", "C", "C", "C", "C", "C", "Si", "Si", "Si", "Si", "Si", "Si", "Si", "Si", "Si", "C", "C", "C", "C", "C", "C", "C", "C", "C", "Si", "Si", "Si", "Si", "Si", "Si", "Si", "Si", "Si", "C", "C", "C", "C", "C", "C", "C", "C", "C", "Si", "Si", "Si", "Si", "Si", "Si", "Si", "Si", "Si", "C", "C", "C", "C", "C", "C", "C", "C", "C", "Si", "Si", "Si", "Si", "Si", "Si", "Si", "Si", "Si", "C", "C", "C", "C", "C", "C", "C", "C", "C", "Si", "Si", "Si", "Si", "Si", "Si", "Si", "Si", "Si", "C", "C", "C", "C", "C", "C", "C", "C", "C", "Si", "Si", "Si", "Si", "Si", "Si", "Si", "Si", "Si", "C", "C", "C", "C", "C", "C", "C", "C", "C", "Si", "Si", "Si", "Si", "Si", "Si", "Si", "Si", "Si", "Rh", "Rh", "Rh", "Rh", "Si", "Si", "Y", "Y", "Y", "Y", "Rh", "Rh", "Rh", "Y", "Y", "Y", "Y", "Rh", "Rh", "Rh", "Rh", "Y", "Y", "Y", "Y", "Rh", "Rh", "Rh", "Rh", "Y", "Y", "Y", "Y", "Rh", "Rh", "Rh", "Rh"], "cartesian_positions_angstrom": [[7.306, 0.592, -15.165], [0.271, 4.632, -15.323], [2.772, 0.776, -15.078], [4.843, 4.792, -15.129], [2.541, 3.518, -14.429], [7.111, 3.196, -14.037], [0.431, 7.222, -14.542], [-4.192, 7.377, -13.987], [-1.895, 6.027, -13.218], [0.502, 2.107, -13.02], [6.756, 1.384, -12.347], [2.184, 5.953, -12.566], [4.197, 2.868, -12.35], [6.846, 3.712, -11.592], [4.59, -0.006, -12.371], [5.232, 5.582, -11.28], [8.557, 0.166, -11.284], [2.462, 0.511, -11.327], [-0.018, 3.985, -11.231], [5.598, 0.749, -9.817], [0.071, 1.946, -9.894], [-3.504, 7.353, -9.84], [-1.116, 5.84, -9.76], [3.111, 6.595, -9.771], [1.748, 4.395, -9.722], [4.31, 4.234, -9.69], [2.866, 2.133, -9.718], [-3.104, 7.12, -7.977], [0.005, 1.808, -7.961], [3.078, 7.045, -7.89], [-1.532, 4.494, -7.834], [0.015, 7.126, -7.919], [4.595, 4.394, -7.84], [3.081, 1.807, -7.862], [1.526, 4.451, -7.826], [6.167, 1.755, -7.798], [-3.08, 5.312, -7.281], [-1.558, 2.712, -7.318], [3.087, 0.012, -7.304], [9.206, 0.022, -7.293], [1.54, 7.971, -7.181], [1.52, 2.676, -7.224], [4.652, 2.632, -7.206], [-0.005, 5.348, -7.191], [3.072, 5.299, -7.181], [-0.01, 0.012, -5.382], [7.7, 2.673, -5.369], [6.13, 5.343, -5.363], [-1.552, 7.995, -5.38], [1.528, 2.666, -5.339], [0.004, 5.342, -5.314], [1.543, 7.979, -5.312], [4.609, 2.661, -5.319], [3.073, 5.324, -5.314], [3.082, 7.103, -4.712], [6.167, 1.783, -4.727], [4.615, 4.438, -4.712], [-3.087, 7.111, -4.736], [-0.015, 1.786, -4.726], [-1.547, 4.443, -4.737], [-0.01, 7.11, -4.715], [3.07, 1.774, -4.721], [1.532, 4.441, -4.705], [3.077, 7.105, -2.831], [6.153, 1.776, -2.831], [4.615, 4.441, -2.831], [-3.077, 7.105, -2.831], [0.0, 1.776, -2.831], [-1.538, 4.441, -2.831], [0.0, 7.105, -2.831], [3.077, 1.776, -2.831], [1.538, 4.441, -2.831], [1.538, 6.217, -2.204], [4.615, 0.888, -2.204], [3.077, 3.553, -2.204], [4.615, 6.217, -2.204], [7.692, 0.888, -2.204], [6.153, 3.553, -2.204], [-1.538, 6.217, -2.204], [1.538, 0.888, -2.204], [0.0, 3.553, -2.204], [1.538, 6.217, -0.317], [4.615, 0.888, -0.317], [3.077, 3.553, -0.317], [4.615, 6.217, -0.317], [7.692, 0.888, -0.317], [6.153, 3.553, -0.317], [-1.538, 6.217, -0.317], [1.538, 0.888, -0.317], [0.0, 3.553, -0.317], [0.0, 0.0, 0.314], [7.692, 2.664, 0.314], [6.153, 5.329, 0.314], [-1.538, 7.993, 0.314], [1.538, 2.664, 0.314], [0.0, 5.329, 0.314], [1.538, 7.993, 0.314], [4.615, 2.664, 0.314], [3.077, 5.329, 0.314], [0.0, 0.0, 2.206], [7.692, 2.664, 2.206], [6.153, 5.329, 2.206], [-1.538, 7.993, 2.206], [1.538, 2.664, 2.206], [0.0, 5.329, 2.206], [1.538, 7.993, 2.206], [4.615, 2.664, 2.206], [3.077, 5.329, 2.206], [1.538, 6.217, 2.831], [4.615, 0.888, 2.831], [3.077, 3.553, 2.831], [4.615, 6.217, 2.831], [7.692, 0.888, 2.831], [6.153, 3.553, 2.831], [-1.538, 6.217, 2.831], [1.538, 0.888, 2.831], [0.0, 3.553, 2.831], [1.544, 6.22, 4.735], [4.618, 0.883, 4.719], [3.073, 3.558, 4.719], [4.611, 6.224, 4.721], [7.695, 0.882, 4.72], [6.158, 3.556, 4.723], [-1.532, 6.225, 4.725], [1.539, 0.888, 4.705], [0.009, 3.554, 4.725], [3.078, 7.107, 5.377], [6.158, 1.769, 5.335], [4.61, 4.449, 5.336], [-3.08, 7.113, 5.339], [0.005, 1.769, 5.338], [-1.526, 4.449, 5.342], [0.01, 7.104, 5.368], [3.074, 1.775, 5.325], [1.542, 4.451, 5.368], [3.073, 1.775, 7.196], [6.16, 1.768, 7.21], [4.611, 4.451, 7.212], [-3.082, 7.114, 7.221], [0.005, 1.766, 7.218], [-1.518, 4.453, 7.223], [1.545, 4.457, 7.288], [0.017, 7.104, 7.288], [3.078, 7.107, 7.303], [4.619, 2.667, 7.794], [-3.071, 5.331, 7.819], [-1.533, 2.669, 7.814], [-1.545, 7.996, 7.839], [1.536, 2.658, 7.838], [-4.607, 7.998, 7.91], [3.104, 5.326, 7.937], [-0.006, 5.327, 7.936], [6.164, 0.027, 7.937], [4.609, 2.661, 9.639], [-3.074, 5.327, 9.666], [7.694, 2.669, 9.657], [1.525, 2.646, 9.711], [-1.56, 7.994, 9.714], [-4.607, 7.998, 9.852], [3.124, 5.312, 9.901], [6.162, 0.054, 9.9], [-0.014, 5.323, 9.941], [3.086, 1.784, 10.286], [-3.058, 7.057, 10.412], [-0.034, 1.816, 10.41], [4.744, 4.353, 10.443], [6.149, 1.937, 10.44], [-1.665, 4.365, 10.459], [1.574, 4.387, 10.422], [-0.028, 7.166, 10.426], [3.081, 7.11, 10.559], [6.109, 3.529, 12.418], [3.798, 2.203, 12.439], [-0.63, 2.521, 12.602], [-2.75, 6.199, 12.609], [1.694, 3.116, 12.568], [-1.068, 7.917, 12.574], [-0.218, 5.213, 12.899], [3.581, 5.324, 13.086], [6.399, 0.468, 13.088], [1.003, 0.58, 13.678], [1.332, 3.536, 14.831], [-0.926, 7.391, 14.84], [3.577, 7.402, 15.031], [3.809, 2.2, 15.382], [-3.171, 5.808, 15.572], [-1.152, 2.351, 15.561], [1.324, 6.108, 15.825], [1.359, 0.781, 16.629], [-0.959, 4.78, 16.979], [5.942, 0.821, 16.772], [3.669, 4.739, 16.769], [5.928, 3.408, 17.899], [3.729, 7.495, 17.768], [1.382, 3.353, 17.811], [-1.009, 7.511, 17.816], [-0.95, 2.132, 18.882], [-3.24, 6.095, 18.847], [3.633, 2.096, 18.884], [1.363, 6.126, 18.893], [3.639, 4.83, 19.824], [5.999, 0.745, 19.878], [-0.889, 4.797, 19.964], [1.306, 0.74, 19.972], [5.936, 3.434, 20.85], [3.713, 7.47, 20.956], [1.355, 3.44, 20.972], [-0.928, 7.4, 20.979]]}}, {"contact_face": "(110)", "contact_strains_percent": [6.1, -6.4], "area_angstrom2": 65.6, "formula": "C64Rh24Si73Y24", "electron_barrier_eV": 0.89, "hole_barrier_eV": 2.02, "interface_energy_J_per_m2": 1.22, "rough_electron_barrier_at_the_opposite_face_eV": 0.9, "k_mesh": [4, 4, 1], "largest_force_eV_per_angstrom": 0.044, "relaxation_settled": true, "thickest_mixed_layer_angstrom": 2.0, "contact_atoms": 48, "contact_atoms_over_3.6_angstrom_from_the_semiconductors": 28, "structure_from_the_learned_potential": {"lattice_angstrom": [[-6.153, 0.0, 0.0], [3.077, -10.658, 0.0], [-1.338, -0.851, 37.255]], "species": ["Y", "Rh", "Rh", "Rh", "Y", "Y", "Rh", "Y", "Y", "Y", "Y", "Y", "Rh", "Rh", "Rh", "Rh", "Si", "Si", "Si", "Si", "Si", "Si", "Si", "Si", "C", "C", "C", "C", "C", "C", "C", "C", "Si", "Si", "Si", "Si", "Si", "Si", "Si", "Si", "C", "C", "C", "C", "C", "C", "C", "C", "Si", "Si", "Si", "Si", "Si", "Si", "Si", "Si", "C", "C", "C", "C", "C", "C", "C", "C", "Si", "Si", "Si", "Si", "Si", "Si", "Si", "Si", "C", "C", "C", "C", "C", "C", "C", "C", "Si", "Si", "Si", "Si", "Si", "Si", "Si", "Si", "C", "C", "C", "C", "C", "C", "C", "C", "Si", "Si", "Si", "Si", "Si", "Si", "Si", "Si", "C", "C", "C", "C", "C", "C", "C", "C", "Si", "Si", "Si", "Si", "Si", "Si", "Si", "Si", "C", "C", "C", "C", "C", "C", "C", "C", "Si", "Si", "Si", "Si", "Si", "Si", "Si", "Si", "C", "C", "C", "C", "C", "C", "C", "C", "Si", "Si", "Si", "Si", "Si", "Si", "Si", "Si", "Rh", "Rh", "Rh", "Rh", "Y", "Y", "Y", "Y", "Si", "Y", "Y", "Y", "Y", "Rh", "Rh", "Rh", "Rh", "Y", "Rh", "Y", "Rh", "Y", "Rh", "Y", "Rh", "Y", "Rh", "Y", "Rh", "Y", "Rh", "Y", "Rh"], "cartesian_positions_angstrom": [[-0.883, -8.463, -14.801], [-4.608, -0.535, -14.547], [-0.203, -5.785, -14.557], [-2.42, -3.166, -14.485], [-1.536, -0.426, -14.369], [-3.297, -5.858, -14.386], [2.196, -8.469, -14.361], [0.644, -3.156, -14.285], [-2.167, -9.739, -12.157], [0.488, -7.261, -12.105], [-3.287, -1.782, -12.052], [-1.468, -4.592, -12.029], [-0.01, -1.733, -11.255], [-4.528, -4.283, -11.205], [-3.027, -7.039, -11.21], [1.365, -9.874, -11.176], [-1.222, -6.579, -9.773], [-0.123, -3.558, -9.76], [1.524, -6.086, -9.752], [-4.652, -0.64, -9.73], [-1.731, -1.048, -9.735], [-0.253, -8.968, -9.731], [-2.832, -3.434, -9.729], [-3.122, -8.865, -9.71], [-1.493, -6.251, -7.9], [1.555, -6.198, -7.883], [0.008, -3.542, -7.876], [-4.636, -0.872, -7.863], [-3.048, -3.549, -7.861], [-1.559, -0.893, -7.86], [-3.107, -8.868, -7.847], [-0.026, -8.905, -7.848], [-3.037, -5.337, -7.272], [-4.605, -2.661, -7.262], [1.509, -7.983, -7.246], [3.049, -10.653, -7.234], [0.012, -5.323, -7.244], [-3.089, -0.008, -7.212], [-1.548, -8.004, -7.212], [-1.524, -2.661, -7.211], [-1.547, -7.995, -5.334], [-3.065, -5.333, -5.37], [-4.611, -2.664, -5.363], [1.525, -7.989, -5.355], [0.004, -5.326, -5.353], [-1.531, -2.663, -5.333], [-3.081, -0.003, -5.332], [-0.01, 0.001, -5.347], [-3.087, -8.88, -4.714], [1.544, -6.214, -4.722], [0.007, -3.552, -4.715], [-0.006, -8.882, -4.711], [-1.534, -6.216, -4.715], [-3.073, -3.555, -4.722], [-4.621, -0.89, -4.715], [-1.541, -0.888, -4.707], [-3.077, -8.882, -2.831], [1.538, -6.217, -2.831], [0.0, -3.553, -2.831], [0.0, -8.882, -2.831], [-1.538, -6.217, -2.831], [-3.077, -3.553, -2.831], [-4.615, -0.888, -2.831], [-1.538, -0.888, -2.831], [1.538, -9.77, -2.204], [0.0, -7.105, -2.204], [-1.538, -4.441, -2.204], [-1.538, -9.77, -2.204], [-3.077, -7.105, -2.204], [-4.615, -4.441, -2.204], [0.0, -1.776, -2.204], [-3.077, -1.776, -2.204], [1.538, -9.77, -0.317], [0.0, -7.105, -0.317], [-1.538, -4.441, -0.317], [-1.538, -9.77, -0.317], [-3.077, -7.105, -0.317], [-4.615, -4.441, -0.317], [0.0, -1.776, -0.317], [-3.077, -1.776, -0.317], [-1.538, -7.993, 0.314], [-3.077, -5.329, 0.314], [-4.615, -2.664, 0.314], [1.538, -7.993, 0.314], [0.0, -5.329, 0.314], [-1.538, -2.664, 0.314], [-3.077, 0.0, 0.314], [0.0, 0.0, 0.314], [-1.538, -7.993, 2.206], [-3.077, -5.329, 2.206], [-4.615, -2.664, 2.206], [1.538, -7.993, 2.206], [0.0, -5.329, 2.206], [-1.538, -2.664, 2.206], [-3.077, 0.0, 2.206], [0.0, 0.0, 2.206], [1.538, -9.77, 2.831], [0.0, -7.105, 2.831], [-1.538, -4.441, 2.831], [-1.538, -9.77, 2.831], [-3.077, -7.105, 2.831], [-4.615, -4.441, 2.831], [0.0, -1.776, 2.831], [-3.077, -1.776, 2.831], [1.538, -9.773, 4.725], [0.003, -7.109, 4.722], [-1.537, -4.44, 4.715], [-1.537, -9.764, 4.725], [-3.076, -7.103, 4.723], [-4.616, -4.441, 4.726], [-0.002, -1.774, 4.731], [-3.077, -1.774, 4.719], [-3.08, -8.879, 5.343], [1.536, -6.219, 5.35], [-0.005, -3.555, 5.348], [0.006, -8.884, 5.353], [-1.532, -6.214, 5.336], [-3.073, -3.55, 5.336], [-4.611, -0.882, 5.344], [-1.546, -0.89, 5.355], [-3.069, -3.547, 7.22], [-1.526, -6.212, 7.221], [-4.61, -0.88, 7.237], [-0.011, -3.556, 7.247], [-3.08, -8.882, 7.236], [1.538, -6.22, 7.252], [-1.554, -0.887, 7.265], [0.01, -8.882, 7.26], [-4.613, -2.669, 7.826], [-3.063, -5.324, 7.83], [-0.002, -0.004, 7.84], [-1.538, -7.983, 7.832], [0.0, -5.331, 7.888], [1.548, -7.992, 7.89], [-1.546, -2.667, 7.888], [-3.089, 0.01, 7.907], [-4.619, -2.682, 9.682], [-3.055, -5.321, 9.686], [-0.007, -0.027, 9.728], [-1.551, -7.978, 9.706], [0.003, -5.338, 9.833], [-1.557, -2.658, 9.838], [1.565, -7.996, 9.846], [-0.037, -10.627, 9.875], [-3.018, -8.926, 10.364], [1.606, -6.176, 10.399], [-4.661, -0.953, 10.403], [0.024, -3.533, 10.408], [-3.115, -3.58, 10.405], [-0.045, -8.793, 10.459], [-1.544, -0.859, 10.421], [-1.562, -6.232, 10.452], [-4.574, -2.658, 12.184], [3.015, -10.57, 12.185], [-2.942, -5.281, 12.228], [-1.203, -7.905, 12.434], [-3.25, -0.037, 12.823], [1.873, -7.892, 12.833], [0.148, -5.279, 12.895], [-1.572, -2.669, 12.879], [-2.261, -9.403, 14.063], [-4.758, -2.598, 15.093], [-2.696, -5.384, 15.104], [-0.286, -7.902, 15.498], [-1.112, -0.122, 15.568], [-3.461, -8.043, 15.63], [-0.981, -10.615, 15.692], [0.436, -5.237, 15.64], [-1.706, -2.782, 15.634], [-3.001, -1.428, 17.974], [0.166, -1.358, 17.911], [-2.224, -9.327, 17.976], [0.85, -9.338, 17.924], [-0.664, -4.004, 17.912], [-3.741, -4.01, 17.806], [1.637, -6.601, 17.941], [-1.522, -6.643, 17.88], [1.988, -10.695, 20.296], [-0.977, -10.704, 20.365], [-0.266, -7.971, 20.286], [-3.466, -7.961, 20.344], [-4.901, -2.703, 20.393], [-1.795, -2.683, 20.46], [-2.608, -5.311, 20.376], [0.439, -5.328, 20.438]]}, "structure_relaxed_in_r2scan": {"lattice_angstrom": [[-6.153, 0.0, 0.0], [3.077, -10.658, 0.0], [-1.342, -0.867, 37.296]], "species": ["Y", "Rh", "Rh", "Rh", "Y", "Y", "Rh", "Y", "Y", "Y", "Y", "Y", "Rh", "Rh", "Rh", "Rh", "Si", "Si", "Si", "Si", "Si", "Si", "Si", "Si", "C", "C", "C", "C", "C", "C", "C", "C", "Si", "Si", "Si", "Si", "Si", "Si", "Si", "Si", "C", "C", "C", "C", "C", "C", "C", "C", "Si", "Si", "Si", "Si", "Si", "Si", "Si", "Si", "C", "C", "C", "C", "C", "C", "C", "C", "Si", "Si", "Si", "Si", "Si", "Si", "Si", "Si", "C", "C", "C", "C", "C", "C", "C", "C", "Si", "Si", "Si", "Si", "Si", "Si", "Si", "Si", "C", "C", "C", "C", "C", "C", "C", "C", "Si", "Si", "Si", "Si", "Si", "Si", "Si", "Si", "C", "C", "C", "C", "C", "C", "C", "C", "Si", "Si", "Si", "Si", "Si", "Si", "Si", "Si", "C", "C", "C", "C", "C", "C", "C", "C", "Si", "Si", "Si", "Si", "Si", "Si", "Si", "Si", "C", "C", "C", "C", "C", "C", "C", "C", "Si", "Si", "Si", "Si", "Si", "Si", "Si", "Si", "Rh", "Rh", "Rh", "Rh", "Y", "Y", "Y", "Y", "Si", "Y", "Y", "Y", "Y", "Rh", "Rh", "Rh", "Rh", "Y", "Rh", "Y", "Rh", "Y", "Rh", "Y", "Rh", "Y", "Rh", "Y", "Rh", "Y", "Rh", "Y", "Rh"], "cartesian_positions_angstrom": [[-0.887, -8.425, -14.799], [-4.602, -0.491, -14.504], [-0.195, -5.771, -14.548], [-2.393, -3.132, -14.458], [-1.51, -0.376, -14.342], [-3.302, -5.831, -14.365], [2.221, -8.436, -14.273], [0.641, -3.137, -14.282], [-2.112, -9.719, -12.111], [0.469, -7.216, -12.083], [-3.28, -1.771, -12.058], [-1.456, -4.564, -12.013], [0.008, -1.728, -11.277], [-4.51, -4.27, -11.209], [-3.059, -7.036, -11.228], [1.378, -9.905, -11.16], [-1.253, -6.577, -9.785], [-0.114, -3.552, -9.764], [1.53, -6.078, -9.758], [-4.678, -0.661, -9.75], [-1.703, -1.07, -9.742], [-0.234, -8.923, -9.739], [-2.829, -3.455, -9.734], [-3.129, -8.854, -9.716], [-1.496, -6.258, -7.9], [1.551, -6.2, -7.886], [0.004, -3.547, -7.877], [-4.637, -0.874, -7.877], [-3.046, -3.551, -7.865], [-1.555, -0.906, -7.862], [-3.109, -8.873, -7.848], [-0.029, -8.909, -7.851], [-3.04, -5.339, -7.278], [-4.608, -2.666, -7.27], [1.51, -7.987, -7.251], [3.048, -10.657, -7.238], [0.009, -5.326, -7.248], [-3.087, -0.01, -7.225], [-1.55, -8.005, -7.213], [-1.525, -2.666, -7.207], [-1.547, -7.996, -5.33], [-3.065, -5.333, -5.368], [-4.61, -2.663, -5.362], [1.525, -7.988, -5.353], [0.004, -5.326, -5.351], [-1.531, -2.664, -5.327], [-3.081, -0.005, -5.336], [-0.008, 0.0, -5.344], [-3.088, -8.882, -4.717], [1.543, -6.215, -4.726], [0.008, -3.553, -4.718], [-0.006, -8.884, -4.715], [-1.535, -6.217, -4.719], [-3.074, -3.557, -4.724], [-4.62, -0.892, -4.719], [-1.541, -0.889, -4.711], [-3.077, -8.882, -2.831], [1.538, -6.217, -2.831], [0.0, -3.553, -2.831], [0.0, -8.882, -2.831], [-1.538, -6.217, -2.831], [-3.077, -3.553, -2.831], [-4.615, -0.888, -2.831], [-1.538, -0.888, -2.831], [1.538, -9.77, -2.204], [0.0, -7.105, -2.204], [-1.538, -4.441, -2.204], [-1.538, -9.77, -2.204], [-3.077, -7.105, -2.204], [-4.615, -4.441, -2.204], [0.0, -1.776, -2.204], [-3.077, -1.776, -2.204], [1.538, -9.77, -0.317], [0.0, -7.105, -0.317], [-1.538, -4.441, -0.317], [-1.538, -9.77, -0.317], [-3.077, -7.105, -0.317], [-4.615, -4.441, -0.317], [0.0, -1.776, -0.317], [-3.077, -1.776, -0.317], [-1.538, -7.993, 0.314], [-3.077, -5.329, 0.314], [-4.615, -2.664, 0.314], [1.538, -7.993, 0.314], [0.0, -5.329, 0.314], [-1.538, -2.664, 0.314], [-3.077, 0.0, 0.314], [0.0, 0.0, 0.314], [-1.538, -7.993, 2.206], [-3.077, -5.329, 2.206], [-4.615, -2.664, 2.206], [1.538, -7.993, 2.206], [0.0, -5.329, 2.206], [-1.538, -2.664, 2.206], [-3.077, 0.0, 2.206], [0.0, 0.0, 2.206], [1.538, -9.77, 2.831], [0.0, -7.105, 2.831], [-1.538, -4.441, 2.831], [-1.538, -9.77, 2.831], [-3.077, -7.105, 2.831], [-4.615, -4.441, 2.831], [0.0, -1.776, 2.831], [-3.077, -1.776, 2.831], [1.539, -9.772, 4.721], [0.004, -7.108, 4.718], [-1.537, -4.438, 4.71], [-1.536, -9.763, 4.722], [-3.076, -7.101, 4.721], [-4.616, -4.438, 4.724], [-0.001, -1.774, 4.73], [-3.077, -1.772, 4.716], [-3.08, -8.877, 5.343], [1.535, -6.216, 5.351], [-0.006, -3.553, 5.352], [0.008, -8.881, 5.353], [-1.53, -6.211, 5.337], [-3.07, -3.547, 5.337], [-4.611, -0.879, 5.343], [-1.545, -0.887, 5.358], [-3.065, -3.542, 7.216], [-1.524, -6.206, 7.215], [-4.607, -0.878, 7.231], [-0.011, -3.555, 7.247], [-3.08, -8.881, 7.23], [1.536, -6.216, 7.246], [-1.552, -0.883, 7.265], [0.013, -8.876, 7.253], [-4.611, -2.666, 7.82], [-3.064, -5.32, 7.825], [0.003, -0.003, 7.843], [-1.537, -7.977, 7.826], [0.001, -5.328, 7.904], [1.551, -7.984, 7.898], [-1.543, -2.662, 7.901], [-3.089, 0.018, 7.913], [-4.612, -2.676, 9.668], [-3.054, -5.308, 9.674], [0.005, -0.022, 9.725], [-1.55, -7.964, 9.683], [0.002, -5.33, 9.838], [-1.554, -2.65, 9.84], [1.567, -7.983, 9.836], [-0.031, -10.614, 9.862], [-3.012, -8.913, 10.349], [1.612, -6.166, 10.411], [-4.64, -0.953, 10.405], [0.033, -3.522, 10.422], [-3.12, -3.574, 10.404], [-0.052, -8.776, 10.462], [-1.542, -0.848, 10.417], [-1.575, -6.229, 10.454], [-4.585, -2.648, 12.186], [3.041, -10.522, 12.15], [-2.938, -5.294, 12.229], [-1.166, -7.991, 12.515], [-3.241, -0.007, 12.834], [1.895, -7.911, 12.831], [0.118, -5.308, 12.904], [-1.632, -2.708, 12.899], [-2.293, -9.483, 14.106], [-4.756, -2.577, 15.054], [-2.729, -5.409, 15.085], [-0.293, -7.898, 15.525], [-1.138, -0.186, 15.675], [-3.452, -8.118, 15.627], [-1.024, -10.59, 15.735], [0.4, -5.224, 15.624], [-1.705, -2.837, 15.619], [-3.048, -1.466, 18.019], [0.145, -1.351, 18.024], [-2.22, -9.322, 18.032], [0.851, -9.357, 17.974], [-0.652, -4.004, 17.911], [-3.738, -4.032, 17.862], [1.655, -6.599, 17.946], [-1.519, -6.647, 17.946], [1.965, -10.693, 20.345], [-1.0, -10.705, 20.388], [-0.241, -7.963, 20.329], [-3.451, -7.951, 20.356], [-4.919, -2.704, 20.479], [-1.798, -2.681, 20.472], [-2.602, -5.305, 20.423], [0.452, -5.329, 20.428]]}}], "notes_on_the_results": {"notes": ["in 2 of its 3 cells the two crystals have mixed, so the interface isn't abrupt: the barrier there is that of the mixed layer found, and not of the contact's own crystal and face, and the interface energy includes the heat of that reaction, as far as this thin cell and short search let it go", "the search could add or remove atoms at the chemical potentials given, as if from a reservoir, and the interface energy includes what that gained; had the two crystals been their only source, with pure elements left over, the same cells would give 1.76 J/m², or less if those elements reacted in turn"]}, "run_times": ["structure search with the learned potential PET-MAD, 3 runs (154 to 208 atoms): 632 to 1,238 s each on 16 vCPUs (AMD EPYC).", "r²SCAN relaxation in our DFT code, 3 runs (154 to 208 atoms): 96 to 259 s each on 16 vCPUs (AMD EPYC, Intel Xeon).", "r²SCAN single point in our DFT code (154 atoms): 326 s on 16 vCPUs (AMD EPYC).", "r²SCAN single point in our DFT code, 2 runs (185 to 208 atoms): 156 to 284 s each on 16 vCPUs (AMD EPYC, Intel Xeon)."]}